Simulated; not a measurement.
{"material": "amorphous Ba₄₅Zn₃₂Si₂₃ oxide", "family": "optical oxide films and glasses", "design": {"base": "Ba", "second": "Si", "second_percent": 23, "third": "Zn", "third_percent": 32, "fourth": null, "fourth_percent": 0}, "nominal_atomic_percent": {"Ba": 20.18, "O": 55.16, "Si": 10.31, "Zn": 14.35}, "method": "One cell of this glass, which learned potentials quenched from the melt and DFT then relaxed. One cell's values scatter about the glass's. Springs kept the hot anions from pairing. So fast a quench leaves more disorder than a real glass has, and the composition may really crystallise or unmix. VASP then calculated the cells in r²SCAN+rVV10 at one k-point, without spin. A cell counts as relaxed if no force is over 0.15 eV/Å. A learned potential proposes how the ions follow a strain or a field, and directions in which it slides are pinned. That can leave one cell's modulus a fifth too high. The moduli are Voigt's averages, an upper bound. Neighbours are counted within 1.32 times the cation's usual distance to its three nearest anions, and their means are over the cations. The mean bond length averages each kind of bond's median. The formation energy is from the elements' crystals and molecules, whose runs had their own cutoff and k-meshes, with no correction. The electrons' responses are plain r²SCAN's. The spectrum is of independent electrons on a finer mesh, with the empty bands raised by HSE06's shift. Tauc's line is fitted where α is 30,000 to 200,000 per cm, and no gap is given where it ends well below the cells' lowest transitions. The index is at 633 nm, from ε∞ in a finite field, with that spectrum's dispersion.", "check_against_measurements": {"summary": "Against measurements on dense films and bulk glasses of oxides and oxynitrides, this method's mean error, and its root-mean-square error in a change, were: density 1% low and 5% (45 cases); Young's modulus 18% low and 21% (29 cases); index 1% high and 3% (34 cases); dielectric constant κ 3% low and 37% (76 cases); Tauc gap 13% low and 23% (31 cases, and 1 with no value). Over amorphous materials of all sorts, they were 1% high and 2% for 50 bond lengths, and 1% high and 13% for 53 coordination numbers. No formation energy or thermal conductivity was compared.", "properties": {"density": {"bar": "met", "least_change_taken_as_resolved": "12%"}, "Young's modulus": {"bar": "missed, with an error in a change of 21% (23% among films), against a bar of 11% and 64% for predicting no change", "least_change_taken_as_resolved": "26%"}, "refractive index": {"bar": "missed, with an error in a change of 4.1% among films, against a bar of 3.5% and 19% for predicting no change", "least_change_taken_as_resolved": "7%"}, "dielectric constant κ": {"bar": "missed, with an error in a change of 37% (45% among films), against a bar of 15% and 90% for predicting no change", "least_change_taken_as_resolved": "57%"}, "Tauc gap": {"bar": "missed, with an error in a change of 23%, against a bar of 9% and 39% for predicting no change", "least_change_taken_as_resolved": "26%"}, "mean bond length": {"bar": "missed, with an error in a change of 2.7% among films, against a bar of 2% and 22% for predicting no change", "least_change_taken_as_resolved": "4%"}, "mean coordination number": {"bar": "missed, with an error in a change of 13% (15% among films), against a bar of 10% and 69% for predicting no change", "least_change_taken_as_resolved": "17%"}}}, "atoms_in_the_cell": {"Ba": 20, "O": 54, "Si": 10, "Zn": 14}, "density_g_per_cm3": 4.761, "youngs_modulus_gpa": 52.143, "mean_coordination": 5.273, "mean_bond_length_angstrom": 2.384, "formation_energy_ev_per_atom": -2.671, "bulk_modulus_gpa": 52.823, "shear_modulus_gpa": 19.522, "failures": [], "structure_from_the_learned_potential": {"cubic_cell_side_angstrom": 11.953, "positions_angstrom": {"Ba": [[7.7, 11.048, 5.8], [1.4, 11.476, 2.751], [2.508, 11.573, 10.959], [0.18, 4.484, 6.09], [3.327, 10.297, 6.462], [5.306, 11.259, 2.3], [11.847, 3.071, 10.284], [11.673, 2.624, 2.106], [5.727, 7.803, 4.002], [2.741, 5.448, 0.668], [9.061, 5.726, 3.352], [8.522, 8.268, 11.022], [8.931, 9.797, 2.298], [0.201, 8.719, 11.922], [5.524, 1.474, 8.47], [6.256, 5.939, 7.225], [6.028, 3.033, 3.281], [8.508, 3.065, 11.767], [11.323, 8.483, 7.493], [4.885, 8.247, 11.563]], "O": [[3.695, 1.356, 2.98], [6.777, 9.988, 0.475], [10.07, 10.181, 4.8], [7.062, 7.178, 1.659], [11.825, 11.174, 0.666], [10.933, 6.715, 10.589], [2.014, 4.618, 9.871], [11.283, 0.609, 4.503], [4.028, 9.785, 9.692], [6.908, 10.015, 3.671], [5.972, 2.926, 10.802], [11.217, 11.464, 6.95], [10.468, 3.723, 4.04], [4.851, 0.606, 11.356], [6.532, 1.608, 1.127], [4.571, 5.301, 9.201], [7.378, 3.237, 7.73], [3.127, 9.924, 1.095], [10.375, 1.368, 0.099], [6.707, 8.505, 8.996], [4.175, 2.832, 0.813], [1.306, 8.575, 2.48], [3.774, 7.495, 1.987], [11.719, 5.985, 8.081], [7.427, 4.557, 1.732], [3.378, 9.535, 3.719], [10.782, 4.289, 0.571], [7.459, 5.76, 11.278], [0.683, 9.616, 9.43], [0.384, 2.546, 7.721], [2.208, 3.582, 2.397], [5.486, 11.211, 7.107], [1.928, 1.387, 0.978], [10.041, 7.598, 1.367], [3.459, 3.106, 8.196], [2.125, 7.338, 10.758], [2.636, 5.459, 7.372], [4.183, 7.168, 6.03], [9.814, 10.867, 10.917], [8.913, 9.762, 8.083], [9.259, 1.353, 8.614], [2.31, 0.052, 8.149], [9.754, 3.021, 6.711], [7.933, 1.743, 4.74], [0.736, 10.254, 5.125], [1.51, 6.911, 5.411], [7.367, 8.269, 6.395], [9.477, 3.929, 9.276], [6.969, 11.589, 9.517], [5.234, 5.567, 0.457], [8.806, 7.124, 8.326], [11.924, 0.442, 10.175], [2.218, 8.127, 7.551], [7.105, 4.904, 4.951]], "Si": [[3.163, 4.621, 8.717], [8.919, 2.903, 8.146], [2.696, 6.926, 6.576], [7.938, 8.452, 7.892], [10.958, 11.931, 11.453], [5.386, 1.999, 0.051], [2.973, 2.269, 1.849], [11.273, 11.108, 5.311], [6.816, 5.801, 0.868], [2.934, 8.82, 2.298]], "Zn": [[10.917, 1.355, 7.403], [5.719, 4.826, 10.631], [0.858, 6.329, 9.666], [10.489, 6.068, 0.414], [10.039, 5.814, 9.06], [2.088, 1.85, 7.909], [9.842, 2.033, 4.68], [7.876, 3.39, 5.749], [0.544, 11.317, 8.604], [2.448, 8.709, 9.391], [8.857, 11.366, 9.281], [1.283, 8.497, 4.4], [5.675, 10.171, 8.713], [6.464, 11.343, 11.264]]}}, "structure_relaxed_by_dft": {"cubic_cell_side_angstrom": 11.88, "positions_angstrom": {"Ba": [[7.705, 11.032, 5.772], [1.391, 11.42, 2.738], [2.487, 11.489, 10.891], [0.206, 4.461, 6.0], [3.294, 10.264, 6.411], [5.276, 11.203, 2.269], [11.812, 3.004, 10.213], [11.56, 2.593, 2.096], [5.708, 7.786, 4.022], [2.688, 5.418, 0.709], [9.036, 5.846, 3.466], [8.518, 8.225, 10.893], [8.846, 9.711, 2.251], [0.199, 8.665, 11.868], [5.463, 1.415, 8.445], [6.176, 5.905, 7.246], [5.921, 3.155, 3.205], [8.47, 3.081, 11.694], [11.28, 8.409, 7.416], [4.876, 8.124, 11.444]], "O": [[3.61, 1.301, 2.94], [6.718, 9.866, 0.463], [10.023, 10.049, 4.764], [7.061, 7.174, 1.763], [11.731, 11.098, 0.701], [10.815, 6.709, 10.499], [1.983, 4.581, 9.853], [11.162, 0.616, 4.5], [4.024, 9.711, 9.616], [6.869, 10.02, 3.671], [5.946, 2.908, 10.72], [11.122, 11.366, 6.914], [10.401, 3.77, 4.004], [4.838, 0.585, 11.274], [6.492, 1.63, 1.141], [4.511, 5.361, 9.273], [7.289, 3.187, 7.688], [3.096, 9.877, 1.073], [10.25, 1.335, 0.098], [6.679, 8.377, 8.888], [4.121, 2.807, 0.786], [1.299, 8.459, 2.438], [3.797, 7.456, 1.959], [11.676, 5.923, 8.021], [7.561, 4.575, 1.767], [3.318, 9.462, 3.706], [10.873, 4.238, 0.437], [7.371, 5.819, 11.255], [0.67, 9.552, 9.371], [0.405, 2.53, 7.617], [2.184, 3.564, 2.42], [5.467, 11.134, 7.016], [1.853, 1.419, 0.918], [10.0, 7.52, 1.378], [3.503, 3.135, 8.172], [2.115, 7.286, 10.714], [2.636, 5.445, 7.364], [4.163, 7.137, 6.007], [9.744, 10.744, 10.865], [8.898, 9.649, 8.041], [9.204, 1.313, 8.533], [2.314, 0.078, 8.125], [9.671, 3.005, 6.646], [7.814, 1.772, 4.662], [0.754, 10.214, 5.086], [1.498, 6.843, 5.368], [7.316, 8.245, 6.284], [9.406, 3.881, 9.221], [6.948, 11.46, 9.427], [5.247, 5.442, 0.657], [8.759, 6.999, 8.128], [11.83, 0.402, 10.121], [2.181, 8.109, 7.486], [6.987, 4.943, 4.935]], "Si": [[3.15, 4.634, 8.724], [8.843, 2.864, 8.081], [2.674, 6.889, 6.542], [7.911, 8.363, 7.776], [10.864, 11.831, 11.4], [5.354, 1.984, 0.045], [2.916, 2.251, 1.82], [11.194, 11.022, 5.272], [6.832, 5.8, 0.962], [2.917, 8.756, 2.259]], "Zn": [[10.858, 1.351, 7.305], [5.672, 4.809, 10.674], [0.817, 6.286, 9.642], [10.453, 5.999, 0.433], [9.979, 5.742, 8.966], [2.128, 1.882, 7.834], [9.725, 2.092, 4.644], [7.711, 3.388, 5.709], [0.524, 11.246, 8.529], [2.432, 8.642, 9.334], [8.845, 11.287, 9.199], [1.343, 8.458, 4.372], [5.662, 10.057, 8.608], [6.44, 11.233, 11.176]]}}, "run_times": ["melt and quench on the learned potential PET-MAD-S 1.6 (with VASP's single points, to correct its pressure), 6 runs (96 to 101 atoms): 4,495 to 7,873 s each on 4 vCPUs (AMD EPYC, Intel Xeon).", "r²SCAN+rVV10 relaxation in VASP, 6 runs (96 to 101 atoms): 776 to 3,517 s each on 16 vCPUs (AMD EPYC, Intel Xeon).", "r²SCAN response to a field in VASP, 4 runs (96 to 98 atoms): 948 to 2,574 s each on 16 vCPUs (AMD EPYC, Intel Xeon).", "r²SCAN+rVV10 force constants in VASP, 4 runs (96 to 98 atoms): 1,524 to 2,296 s each on 16 vCPUs (AMD EPYC).", "r²SCAN+rVV10 elastic constants in VASP, 6 runs (96 to 101 atoms): 2,108 to 4,054 s each on 16 vCPUs (AMD EPYC, Intel Xeon).", "HSE06 levels in VASP, 4 runs (96 to 98 atoms): 349 to 798 s each on 16 vCPUs (AMD EPYC, Intel Xeon).", "r²SCAN optical spectrum in VASP, 4 runs (96 to 98 atoms): 756 to 1,211 s each on 16 vCPUs (AMD EPYC, Intel Xeon)."]}